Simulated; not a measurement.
{"formula": "Y3BiSe6", "space_group": "P2_1/m", "property": "point defect", "of": {"defect": "Se vacancy", "site": ["Se", "2e", 0.3841, 0.25, 0.5297]}, "method": {"name": "DD-RSH-CAM supercell at one k-point, with the atoms held where r²SCAN+rVV10 left them after a search in PBEsol, and corrected for its size", "program": "VASP 6.6.1, with our DFT code for the band gap and the permittivities, and pydefect 0.10.1 for the correction", "known_error": "Seven anion vacancies' levels were 0.2 eV from measured ones on average."}, "notes": ["The remaining notes are on the crystal's structure and ground state.", "Without spin–orbit coupling, the gap in r²SCAN+rVV10 of a compound of Pb, Bi or Po can be far wider than the real one, as it is in PbTe and Bi₂Te₃.", "With spin–orbit coupling a gap in r²SCAN+rVV10 is usually too narrow, so it needn't be nearer the real one than the gap without."], "caution": "Some of these results are doubtful; see the notes after them.", "structure": {"cell": {"a": 11.653, "b": 4.136, "c": 11.834, "beta": 109.4}, "sites": [["Y", "2e", 0.0693, 0.25, 0.1656], ["Y", "2e", 0.3404, 0.25, 0.9199], ["Y", "2e", 0.8298, 0.25, 0.505], ["Bi", "2e", 0.478, 0.25, 0.3141], ["Se", "2e", 0.0141, 0.25, 0.3814], ["Se", "2e", 0.1053, 0.25, 0.9371], ["Se", "2e", 0.3841, 0.25, 0.5297], ["Se", "2e", 0.5808, 0.25, 0.9068], ["Se", "2e", 0.6983, 0.25, 0.2542], ["Se", "2e", 0.764, 0.25, 0.7217]], "relaxed_in": "r²SCAN+rVV10", "starting_structure": "a calculated one from the Alexandria database"}, "values": {"host_band_gap_eV": 2.27, "stable_charges": [2, 0], "further_charges_may_be_stable": true, "transition_levels": [{"charges": "+2/0", "above_valence_band_eV": 1.24, "below_conduction_band_eV": 1.03}]}, "ground_state": {"method": "r²SCAN+rVV10", "program": "our DFT code", "energy_above_hull_meV_per_atom": 29, "magnetic_order": "none"}, "notes_on_the_results": {"notes": ["Charges from +2 to −4 were calculated, in a supercell of 60 atoms whose images lie 11.7 Å apart. There, at one mean-value k-point, away from Γ, VASP relaxed 22 defect structures with PBEsol, and then, with r²SCAN+rVV10, the best at each charge that the defect held. A relaxation stops, often at its first step in the second functional, once it is predicted to gain under 4 meV more in the first or 8 meV in the second, and that gain is counted. One that runs out of steps may have up to 50 meV left. The size correction (after Kumagai and Oba) uses a static permittivity taken as 19 to 80 by axis. In our DFT code's perturbation theory with r²SCAN a polar vibration is too near zero in frequency to fix the permittivity, and that vibration is taken as real and very soft. Of three sites it is on the one that is lowest at a charge of +2, by 0.54 and 0.98 eV in PBEsol. Its other charges were started only there, and on another site its levels may differ. Of the six sites that Se has, only three were calculated.", "VASP then ran DD-RSH-CAM on eight of the defect's structures and on the perfect cell, with the atoms held. Those are the states that were stable in r²SCAN or might become so, and the hybrid hasn't tested any other charge. The valence-band top is the perfect cell's highest level, moved by r²SCAN's step from its k-point to the true top, and the gap of 2.3 eV is DD-RSH-CAM's by our DFT code. These values leave out spin–orbit coupling, which narrows the ground state's gap by 0.60 eV. DD-RSH-CAM's share of exact exchange falls from 100% at short range to 11% at long range, which is the inverse of the crystal's electronic permittivity, and is half way between at 0.4 Å.", "The study in r²SCAN has these doubts. A charge more negative than −2 would be unusual for this defect, and isn't counted. Whether a charge more negative than 0 is stable isn't known, since that turns on an energy that this method can't give. The hybrid ran only on its structures, so a level beside a charge of −4 isn't settled here either.", "As the Fermi level rises through the gap, the defect's charge seems to go from +2 to 0, then −4. (+2/0) lies 1.24 eV above the valence-band top and 1.03 eV below the conduction-band bottom. It takes more than one electron at once (negative U), and there the charge +1 lies 0.31 eV higher. (0/−4) isn't settled, and came out 1.49 eV above the valence-band top and 0.78 eV below the conduction-band bottom. It takes more than one electron at once (negative U), and there the charge −1 lies 0.27 eV higher, −2 lies 0.23 eV higher and −3 lies 0.06 eV higher.", "Counting from the valence-band top, the study from r²SCAN+rVV10's energies, in HSE06's gap of 2.1 eV, has (+2/0) at 1.08 eV; (0/−4) at 1.40 eV. That puts (+2/0) 1.07 eV and (0/−4) 0.75 eV below HSE06's conduction-band bottom. Not all of that study's levels are settled.", "At a charge of +2, its 3 nearest Bi (at first 2.88 to 3.09 Å away) move about 0.4 Å outwards, and its 2 nearest Y (at first 3.16 Å away) move about 0.2 Å outwards. At a charge of 0, its 3 nearest Bi (at first 2.88 to 3.09 Å away) move by up to 0.4 Å outwards and 0.3 Å inwards, and its 2 nearest Y (at first 3.16 Å away) move about 0.15 Å outwards. At a charge of −4, one Bi atom nearby moves 2.4 Å, into the empty site, and then has 2 Bi at 3.00 Å, 4 Se at 3.25 to 3.63 Å and 2 Y at 3.33 Å.", "At a charge of −4 the defect has more electrons than its kind usually holds. The extra electrons may be trapped on the host's atoms beside it, and no run shows whether they would be lower if trapped far away. Not every starting structure settled in the search for a distortion that traps an electron at a charge of +2, so a lower state at a charge of +1 may have been missed.", "At a charge of −4 it has in effect become Bi on Se's site beside a vacancy of Bi. No barrier to that change was calculated, so a plain vacancy may persist, with other levels. Only the nearest neighbours are listed, so longer bonds may be left out.", "The remaining notes are on the crystal's structure and ground state.", "The ground state's band edges weren't searched for again with spin–orbit coupling, so its gap with that may be too wide."]}, "run_times": {"this_property": ["Our DFT code, r²SCAN DFPT permittivity and Born charges with their ground state (20 atoms, 36 k-points, further k-points of its own for the field's response): 2.3 min on 16 vCPUs (Intel Xeon).", "Our DFT code, RPA@r²SCAN dielectric matrix at one q-point with its ground state (20 atoms, 2 k-points, 2,244 empty bands, 100 eV screening cutoff): 2.4 min on 16 vCPUs (Intel Xeon).", "Our DFT code, DD-RSH-CAM single point (20 atoms, 18 k-points): 6.3 min on 16 vCPUs (Intel Xeon).", "Our DFT code, DD-RSH-CAM's screened stand-in single point with band energies (20 atoms, 18 k-points, bands at 4 k-points): 4.8 min on 16 vCPUs (AMD EPYC).", "Our DFT code, r²SCAN single point (20 atoms, 18 k-points): 16 s on 4 vCPUs (AMD EPYC).", "Our DFT code, r²SCAN single point (20 atoms, 84 k-points): 18 s on 16 vCPUs (AMD EPYC).", "Our DFT code, r²SCAN single point with band energies, 3 runs (20 atoms): from 8 s (48 k-points, bands at 4 k-points) to 22 s (18 k-points, bands at 66 k-points) on 16 vCPUs (AMD EPYC), summing to 42 s.", "Our DFT code, HSE06 single point with band energies (20 atoms, 18 k-points, bands at 4 k-points): 5.6 min on 16 vCPUs (AMD EPYC).", "Our DFT code, r²SCAN DFPT Γ-point phonons, permittivity and Born charges with their ground state (20 atoms, 36 k-points, further k-points of its own for the field's response): 2.8 min on 16 vCPUs (AMD EPYC).", "Our DFT code, r²SCAN DFPT Γ-point phonons with their ground state (20 atoms, 120 k-points): 2.3 min on 16 vCPUs (AMD EPYC).", "pydefect, finite-size charge corrections, 36 runs: 2 to 8 s each on 4 vCPUs, summing to 1.9 min.", "Its runs, timed or not, include those on the perfect crystal, and the semilocal search for the defect's structures."]}}